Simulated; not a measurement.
{"formula": "LaFe3Al9", "space_group": "C2/m", "property": "relaxed structure and formation energy", "method": {"name": "r²SCAN", "program": "dft", "known_error": "On magnetic metals in our tests, it missed measured formation enthalpies by 0.08 eV per atom and volumes by 2% on average. Its competing phases and elements may have used any of our builds. Put on one zero, their energies agreed within 0.13 meV per atom in nine of ten, but about one magnetic run in fifty ended in another state."}, "notes": ["A learned potential took the relaxation's first steps, and DFT finished it. No distortion of lower symmetry was looked for, except any that an order of spins or orbitals brings, so the crystal may be unstable against one.", "The hull is built from a list of measured and predicted phases of these elements, in the same method. Most of those were relaxed by a learned potential and then loosely by DFT, which in a few left the potential's cell as it was.", "In our tests the cohesive energies of 22 transition metals missed by 0.4 eV per atom on average, and a compound carries its elements' errors in proportion.", "The states at the Fermi level are averaged over about 0.1 eV.", "A label such as Fe1 counts that element's sites, in the structure's order.", "The formation energy is relative to double hcp La, ferromagnetic bcc Fe and fcc Al.", "Our list of phases has no other structure of this formula, so none was compared.", "r²SCAN puts the magnetic metals Cr, Fe and Co too low in energy beside many of their compounds, so one that has been made can seem unstable, most of all where that element is among its competing phases. In our tests, the formation energies of CoSb, Co₂P, Zr₂Co, HfCo₂, FeGe, FeSi and Cr₃Si lay about 0.1 to 0.2 eV per atom above measured ones, but those of Pt's alloys with Cr or Fe (CrPt₃, FePt, FePt₃ and Fe₃Pt) lay about as far below.", "r²SCAN can give a metal moments that are too large, or that the real one lacks, and can choose the wrong order."], "caution": "Some of these results are doubtful; see the notes after them.", "values": {"formation_energy_eV_per_atom": -0.318, "energy_above_hull_meV_per_atom": 18, "cohesive_energy_eV_per_atom": 4.18, "band_gap_eV": 0.0, "states_at_fermi_level_per_eV_per_atom": 0.35, "unenhanced_sommerfeld_coefficient_mJ_per_K2_per_mol_of_atoms": 0.83, "density_g_per_cm3": 4.49, "volume_Å3_per_atom": 15.64, "magnetic_order": "ferromagnetic", "kind_of_order_is_decided_in_this_method": false, "net_moment_μB_per_formula_unit": 5.07, "dimensions_of_bonding": 3, "is_polar": false, "nearest_neighbours_Å": {"Fe–Al": 2.53, "Fe–Fe": 2.53, "La–Al": 3.13}, "neighbours": {"La": "14 Al at 3.13 to 3.37 Å and 6 Fe (2 at 3.42 and 4 at 3.44 Å)", "Fe1": "10 Al (2 at 2.53, 4 at 2.58 and 4 at 2.79 Å) and 2 La at 3.42 Å [icosahedron]", "Fe2": "2 Fe at 2.53 Å, 8 Al at 2.53 to 2.69 Å and 2 La at 3.44 Å [icosahedron]", "Al1": "2 Fe at 2.53 Å, 8 Al (4 at 2.67 and 4 at 2.79 Å) and 2 La at 3.37 Å [icosahedron]", "Al2": "3 Fe (1 at 2.53, 1 at 2.55 and 1 at 2.58 Å), 7 Al at 2.67 to 2.97 Å and 2 La at 3.22 and 3.27 Å [distorted icosahedron]", "Al3": "3 Fe (1 at 2.63, 1 at 2.69 and 1 at 2.79 Å), 10 Al at 2.67 to 3.23 Å and 1 La at 3.13 Å"}, "lowest_mixture_of_other_formulas": [{"formula": "LaFe2Al8", "space_group": "Pbam", "share_of_atoms": 0.74, "formation_energy_eV_per_atom": -0.352, "structure_is_from": "the Materials Project"}, {"formula": "Fe3Al4", "space_group": "C2/m", "share_of_atoms": 0.135, "formation_energy_eV_per_atom": -0.251, "structure_is_by_analogy": true}, {"formula": "LaFe4Al8", "space_group": "I4/mmm", "share_of_atoms": 0.125, "formation_energy_eV_per_atom": -0.335, "structure_is_from": "the Materials Project"}], "energy_above_that_mixture_meV_per_atom": 18}, "structure": {"cell": {"a": 5.051, "b": 12.785, "c": 6.736, "beta": 110.8}, "sites": [["La", "2a", 0, 0, 0], ["Fe", "2d", 0, 0.5, 0.5], ["Fe", "4e", 0.25, 0.25, 0], ["Al", "2c", 0, 0, 0.5], ["Al", "8j", 0.0992, 0.3837, 0.2208], ["Al", "8j", 0.1742, 0.1783, 0.3414]], "relaxed_in": "r²SCAN", "before_relaxation": {"source": "a guess, made by putting other elements into another crystal's structure, and relaxing or resizing it with learned potentials", "space_group": "C2/m", "cell": {"a": 5.075, "b": 12.676, "c": 6.745, "beta": 111.16}, "sites": [["La", "2a", 0, 0, 0], ["Fe", "2d", 0, 0.5, 0.5], ["Fe", "4e", 0.25, 0.25, 0], ["Al", "2c", 0, 0, 0.5], ["Al", "8j", 0.0998, 0.3841, 0.2204], ["Al", "8j", 0.1757, 0.1779, 0.341]]}}, "notes_on_the_results": {"notes": ["The relaxed crystal is itself among the listed phases, one built by analogy with a form of SmFe₃Al₉.", "The magnetic order is undecided, since the lowest states are too close to rank with confidence."]}, "run_times": {"relaxation_and_ground_state": ["The learned potential PET-OMat, first guess at the structure, which DFT may not use (13 atoms): 8 s on 4 vCPUs (AMD EPYC).", "r²SCAN single point (13 atoms, 48 k-points, spin-polarised): 14 s on 4 vCPUs (AMD EPYC).", "r²SCAN single point, 28 runs: from 7 s (13 atoms, 240 k-points, light settings) to 2.9 min (52 atoms, 160 k-points, spin-polarised) on 16 vCPUs (AMD EPYC), summing to 13 min.", "r²SCAN relaxation, 3 runs (spin-polarised, 5 steps): from 19 s (13 atoms, 240 k-points) to 68 s (52 atoms, 60 k-points) on 16 vCPUs (AMD EPYC), summing to 2.4 min.", "r²SCAN single point with band energies (13 atoms, 640 k-points, bands at 338 k-points, spin-polarised): 34 s on 16 vCPUs (AMD EPYC).", "Together these used 4.2 vCPU-hours."]}}